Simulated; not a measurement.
{"formula": "C8H10N6O2", "space_group": "P2_1/c", "property": "electric field gradients and quadrupole couplings", "method": {"name": "r²SCAN+rVV10", "program": "dft", "known_error": "In our tests on 74 crystals, 83 quadrupole couplings of various elements lay typically 10% from the measured ones, and within 25% four times in five, though small ones can be far off."}, "notes": ["The gradients are for atoms at rest. Vzz is the tensor's principal value of largest size. A coupling is the size of eQVzz/h, for the isotope's tabulated quadrupole moment Q (Stone, IAEA, INDC(NDS)-0833, 2021). A site's number counts its element's sites in the structure's order.", "Our tests had no ²H, and no ¹⁴N in a molecule. Where water or a CH₃, NH₃ or NH₄ group turns, a measured coupling is an average, and can be far smaller.", "The remaining notes are on the crystal's structure and ground state.", "In a crystal of molecules, the gap in r²SCAN+rVV10 was typically 35 to 45% narrower than by G₀W₀ in our tests."], "caution": "Some of these results are doubtful; see the notes after them.", "structure": {"cell": {"a": 3.936, "b": 8.959, "c": 13.274, "beta": 94.61}, "sites": [["C", "4e", 0.0405, 0.156, 0.0233], ["C", "4e", 0.0677, 0.6025, 0.5833], ["C", "4e", 0.1913, 0.5991, 0.3166], ["C", "4e", 0.2237, 0.0079, 0.7355], ["H", "4e", 0.0356, 0.1786, 0.8631], ["H", "4e", 0.0829, 0.7618, 0.4625], ["H", "4e", 0.1026, 0.116, 0.7247], ["H", "4e", 0.3167, 0.1731, 0.0322], ["H", "4e", 0.3458, 0.6053, 0.5967], ["O", "4e", 0.2904, 0.7299, 0.3092], ["N", "4e", 0.0541, 0.5486, 0.4015], ["N", "4e", 0.3887, 0.5395, 0.1609], ["N", "4e", 0.4649, 0.0833, 0.4026]], "relaxed_in": "r²SCAN+rVV10", "starting_structure": "a measured one from the Crystallography Open Database"}, "values": {"sites": {"C1": {"Vzz_1e21_V_per_m2": 2.98, "asymmetry": 0.47}, "C2": {"Vzz_1e21_V_per_m2": 2.89, "asymmetry": 0.31}, "C3": {"Vzz_1e21_V_per_m2": 2.63, "asymmetry": 0.49}, "C4": {"Vzz_1e21_V_per_m2": 4.14, "asymmetry": 0.42}, "H1": {"Vzz_1e21_V_per_m2": 2.75, "asymmetry": 0.08, "isotope": "2H", "quadrupole_coupling_size_MHz": 0.19, "highest_NQR_line_MHz": 0.146}, "H2": {"Vzz_1e21_V_per_m2": 2.7, "asymmetry": 0.03, "isotope": "2H", "quadrupole_coupling_size_MHz": 0.187, "highest_NQR_line_MHz": 0.142}, "H3": {"Vzz_1e21_V_per_m2": 2.7, "asymmetry": 0.2, "isotope": "2H", "quadrupole_coupling_size_MHz": 0.187, "highest_NQR_line_MHz": 0.149}, "H4": {"Vzz_1e21_V_per_m2": 2.66, "asymmetry": 0.06, "isotope": "2H", "quadrupole_coupling_size_MHz": 0.184, "highest_NQR_line_MHz": 0.141}, "H5": {"Vzz_1e21_V_per_m2": 2.68, "asymmetry": 0.07, "isotope": "2H", "quadrupole_coupling_size_MHz": 0.185, "highest_NQR_line_MHz": 0.142}, "O": {"Vzz_1e21_V_per_m2": -13.7, "asymmetry": 0.55, "isotope": "17O", "quadrupole_coupling_size_MHz": 8.48, "highest_NQR_line_MHz": 2.42}, "N1": {"Vzz_1e21_V_per_m2": -9.37, "asymmetry": 0.03, "Vzz_axis": "at 87° to its shortest bond (to C)", "isotope": "14N", "quadrupole_coupling_size_MHz": 4.63, "highest_NQR_line_MHz": 3.51}, "N2": {"Vzz_1e21_V_per_m2": 2.02, "asymmetry": 0.89, "Vzz_axis": "at 88° to its shortest bond (to N)", "isotope": "14N", "quadrupole_coupling_size_MHz": 1.0, "highest_NQR_line_MHz": 0.973}, "N3": {"Vzz_1e21_V_per_m2": 9.51, "asymmetry": 0.19, "Vzz_axis": "at 89° to its shortest bond (to N)", "isotope": "14N", "quadrupole_coupling_size_MHz": 4.7, "highest_NQR_line_MHz": 3.75}}}, "ground_state": {"method": "r²SCAN+rVV10", "program": "dft", "energy_above_hull_meV_per_atom": 321, "magnetic_order": "none"}, "notes_on_the_results": {"notes": ["By Löwdin's projections, N1's p orbital along the axis of Vzz holds 1.61 electrons, and the two across it 1.17 each on average; N2's p orbital along the axis of Vzz holds 1.15 electrons, and the two across it 1.20 each on average; N3's p orbital along the axis of Vzz holds 0.89 electrons, and the two across it 1.29 each on average. These counts move charge from anions to cations, so they compare only between sites with like neighbours, and to about 0.03 electron. In our tests such counts followed large changes of a gradient, but not always those of about 10%.", "Where the asymmetry is near 1, Vzz's sign and axis say little."]}, "run_times": {"this_property": ["r²SCAN+rVV10 single point with electric field gradients (52 atoms, 84 k-points): 17 s on 16 vCPUs (AMD EPYC).", "r²SCAN+rVV10 single point (52 atoms, 84 k-points): 21 s on 16 vCPUs (AMD EPYC).", "Together these used 10 vCPU-minutes."]}}